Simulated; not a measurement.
{"series": "Splitting the dimer of MH4, in the gas", "what_changes": "the central atom, M", "about": "These values are gathered from the members' own records, and the series may have further members that aren't given here. A pair of members is compared in the methods that have both. The methods disagree on it if two put it in opposite orders, each by more than any stated margin, and it's otherwise too close to tell if one is within that margin. Signs are counted likewise. A percentage is null where the mean size is within the margin. Agreement between methods doesn't show that they're right.", "quantities": [{"quantity": "the reaction's enthalpy at 298 K, in kJ/mol", "methods_and_checks": ["Single points, in Gaussian bases, on PBE0-D3(BJ) structures, with shared vibrational and spin–orbit terms. CCSD(T) is in a triple-zeta basis, with MP2's correction to quadruple zeta. A member may never have been made. The check that follows covers only the members that are marked as within it. On 20 measured enthalpies of splitting dimers (halides of Li, Na, K, Al, Ga, In, Sn and Fe, and Al2Me6), ωB97M-V is off by a mean of 5 kJ/mol (3.1%), and passes the marks that were set beforehand."], "members": [{"member": "TiH4", "note": "The dimer is bridged by 3 H. ωB97M-V's reaction energy is 49 kJ/mol below CCSD(T)'s 225 (both electronic), so the main value is unsure.", "ωB97M-V": 159.1, "PBE0-D3(BJ)": 193.4, "r²SCAN-D4": 192.9, "ωB97M(2)": 202.3, "CCSD(T)": 208.4}, {"member": "ZrH4", "note": "The dimer is bridged by 3 H.", "ωB97M-V": 169.6, "PBE0-D3(BJ)": 193.8, "r²SCAN-D4": 188.7, "ωB97M(2)": 183.8, "CCSD(T)": 185.6}, {"member": "HfH4", "note": "The dimer is bridged by 3 H.", "ωB97M-V": 153.2, "PBE0-D3(BJ)": 171.5, "r²SCAN-D4": 169.2, "ωB97M(2)": 173.3, "CCSD(T)": 163.9}, {"member": "VH4", "note": "The dimer is bridged by 3 H. ωB97M-V's reaction energy is 59 kJ/mol below CCSD(T)'s 311 (both electronic), so the main value is unsure. CCSD(T) is unsure for [VH4]2, whose T1 diagnostic is 0.051. CCSD(T) is unsure for VH4, whose T1 diagnostic is 0.046. Its own record has more doubts.", "ωB97M-V": 232.6, "PBE0-D3(BJ)": 261.1, "r²SCAN-D4": 268.5, "ωB97M(2)": 300.7, "CCSD(T)": 291.2}, {"member": "MoH4", "note": "The dimer is bridged by 3 H. The reaction energy by ωB97M(2) lies 49 kJ/mol outside the range of ωB97M-V, PBE0-D3(BJ) and r²SCAN-D4. Either side may be wrong, as where one determinant describes a species badly. In ωB97M-V, [MoH4]2 is a mixture of spins (⟨S²⟩ is 0.99, against 0.00 for a pure singlet), and its energy isn't corrected for that.", "ωB97M-V": 189.0, "PBE0-D3(BJ)": 218.5, "r²SCAN-D4": 220.8, "ωB97M(2)": 269.9}], "agreement": {"margin": 4.0, "all methods": {"on_each_member's_sign": {"agree": 5, "disagree": 0}, "on_each_pair's_order": {"agree": 9, "disagree": 1}}, "PBE0-D3(BJ) against ωB97M-V": {"on_each_member's_sign": {"agree": 5, "disagree": 0}, "on_each_pair's_order": {"agree": 9, "disagree": 0, "too_close_to_tell": 1}, "mean_difference": 27.0, "mean_absolute_difference_as_percent_of_the_mean_size": 14.9, "mean_absolute_difference_in_changes_between_members_as_percent_of_their_mean_size": 19.8}, "r²SCAN-D4 against ωB97M-V": {"on_each_member's_sign": {"agree": 5, "disagree": 0}, "on_each_pair's_order": {"agree": 9, "disagree": 1}, "mean_difference": 27.3, "mean_absolute_difference_as_percent_of_the_mean_size": 15.1, "mean_absolute_difference_in_changes_between_members_as_percent_of_their_mean_size": 28.9}, "ωB97M(2) against ωB97M-V": {"on_each_member's_sign": {"agree": 5, "disagree": 0}, "on_each_pair's_order": {"agree": 9, "disagree": 1}, "mean_difference": 45.3, "mean_absolute_difference_as_percent_of_the_mean_size": 25.1, "mean_absolute_difference_in_changes_between_members_as_percent_of_their_mean_size": 96.1}, "CCSD(T) against ωB97M-V": {"on_each_member's_sign": {"agree": 4, "disagree": 0}, "on_each_pair's_order": {"agree": 5, "disagree": 1}, "mean_difference": 33.7, "mean_absolute_difference_as_percent_of_the_mean_size": 18.8, "mean_absolute_difference_in_changes_between_members_as_percent_of_their_mean_size": 71.2}}}]}